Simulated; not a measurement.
{"formula": "CaIn2SnO6", "space_group": "R3", "property": "surface energy and band edges", "of": {"face": "(1 0 -1 4)", "terminations": ["O, with 2 O at 0.75 Å beneath it as cut", "O, with O at 0.74 Å and O at 0.86 Å beneath it as cut"]}, "method": {"name": "r²SCAN on a slab", "program": "dft"}, "notes": ["The cut parts a slightly buckled plane of atoms, and a face that ends in the whole plane can have very different values.", "The cut breaks 9.0 In–O (2.15 to 2.28 Å), 6.7 Ca–O (2.26 to 2.44 Å) and 2.2 Sn–O (2.11 Å) bonds per nm², for the two new faces together.", "The slab's two sides differ, so its energy and stress are their means, and any pair of numbers is in the order of the terminations.", "The slab is bare and stoichiometric. A learned potential (PET-OMat) chose its cut.", "The values leave out spin–orbit coupling.", "The remaining notes are on the crystal's structure and ground state.", "The gap of an oxide of Zn, Cd, In or tetravalent Sn in r²SCAN is often half the real one."], "caution": "Some of these results are doubtful; see the notes after them.", "values": {"mean_surface_energy_J_per_m2": null, "ionisation_energy_eV": null, "electron_affinity_eV": null}, "structure": {"cell": {"a": 5.53, "c": 14.744}, "sites": [["Ca", "3a", 0, 0, 0], ["In", "3a", 0, 0, 0.2156], ["In", "3a", 0, 0, 0.7206], ["Sn", "3a", 0, 0, 0.5128], ["O", "9b", 0.0118, 0.3579, 0.7827], ["O", "9b", 0.0635, 0.6897, 0.2755]], "relaxed_in": "r²SCAN", "starting_structure": "a calculated one from the Alexandria database", "slab": {"atoms": 60, "thickness_A": 17.5, "surface_cell": {"a": 5.53, "b": 8.06, "gamma": 90.0}}}, "ground_state": {"method": "r²SCAN", "program": "dft", "energy_above_hull_meV_per_atom": 35, "magnetic_order": "none"}, "notes_on_the_results": {"notes": ["As cut, the slab has an electric field inside, from a polar cut or from charge that passes between its sides, and it wasn't relaxed. Another termination of this face needn't have one. Such a field tilts a slab's levels, and makes its energy depend on its thickness. So its figures are unreliable, and none is given as a value."], "on_the_method": {"known_error": "None applies, since it gives no value."}}, "run_times": {"this_property": ["The learned potential PET-OMat, first guess at the structure, which DFT may not use (10 atoms): 13 s on 4 vCPUs (AMD EPYC).", "The learned potential PET-OMat, screening and relaxations of candidate slabs, 6 runs (at most 128 atoms): from 52 s (1 face) to 4.4 min (14 faces) on 16 vCPUs, summing to 12 min.", "r²SCAN single point, 17 runs: from 11 s (50 atoms, 16 k-points, cell with vacuum) to 10 min (90 atoms, 50 k-points, cell with vacuum) on 16 vCPUs, summing to 22 min.", "r²SCAN single point, 6 runs (10 atoms): from 12 s (80 k-points) to 18 s (96 k-points) on 4 vCPUs, summing to 87 s.", "r²SCAN relaxation in a fixed cell, 2 runs (6 k-points, cell with vacuum): 33 s (40 atoms, 5 steps) and 37 s (60 atoms, 6 steps) on 16 vCPUs (Intel Xeon).", "r²SCAN single point with band energies (60 atoms, 12 k-points, bands at 29 k-points, cell with vacuum): 63 s on 16 vCPUs (AMD EPYC).", "r²SCAN single point with band energies (10 atoms, 4×4×4 k-mesh, bands at 1 k-point): 8 s on 4 vCPUs (AMD EPYC).", "HSE06 single point with band energies (10 atoms, 4×4×4 k-mesh, bands at 1 k-point): 22 s on 16 vCPUs (AMD EPYC).", "HSE06 single point (40 atoms, 6 k-points, cell with vacuum): 63 s on 16 vCPUs (AMD EPYC).", "Together these used 10 vCPU-hours.", "These runs were for 7 cuts of its faces together."]}}